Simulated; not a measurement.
{"formula": "LaSnSb2", "space_group": "P4/nmm", "property": "orbital make-up of the electronic states", "method": {"name": "r²SCAN+rVV10, with Löwdin's projections of the states", "program": "our DFT code", "known_error": "In our tests on 61 crystals, our DFT code and VASP agreed within 0.05 eV on a centre and 1 point on a share nine times in ten, but another choice of orbitals often changes a share by 10 to 60% of itself, and typically moves a centre by 0.1 eV, or by 0.3 for an early metal's d and 0.7 for a metal's p."}, "notes": ["Our DFT code projects the states on free atoms' orbitals, made orthogonal by Löwdin's method, and our own script averages over energy, so counts and shares are approximate.", "A shell's centre is the mean energy of the middle 80% of its filled states, over all its element's atoms, and its marks are the means around their 10% and 90% points. Its count includes its share of the bonds, so a formally empty shell has one too.", "Energies are from the Fermi level, and states are counted down to −12 eV, or −17 for La 5d, Sn 5s, Sn 5p, Sb 5s and Sb 5p. A shell may have gaps between its marks, so its centre is a mean and needn't be a level. Weight in a distant band can pull a mark far out, and the centre too.", "Densities of states are of both spins, and are converged to about 5%, except beside narrow peaks and in dips. Those at the Fermi level are averaged over about 0.1 eV, so beside a steep edge they take in its tail.", "The rest of the states lies in shells that aren't named, such as most elements' outer s, or in no orbital, as between the atoms. Most metals' empty p shells aren't projected on, so their neighbours' counts and shares take in part of that weight.", "The d shell of La is wide enough to take in part of the neighbours' states, so its weight in the filled states and at the Fermi level can be too high.", "The f shell of La is empty in the free atom, so its count is mixed in from other states, and its weight in the filled states and at the Fermi level depends much on the projection.", "These states are calculated without spin–orbit coupling, which would split Sb 5p and Sn 5p."], "values": {"filled_shells": {"La 5d": {"electrons_per_atom": 2.2, "centre_eV": null, "lower_mark_eV": null, "upper_mark_eV": -0.6}, "La 4f": {"electrons_per_atom": 0.2, "centre_eV": -1.27, "lower_mark_eV": -4.8, "upper_mark_eV": -0.2}, "Sn 5s": {"electrons_per_atom": 1.7, "centre_eV": -6.53, "lower_mark_eV": -9.9, "upper_mark_eV": -1.3}, "Sn 5p": {"electrons_per_atom": 2.3, "centre_eV": null, "lower_mark_eV": null, "upper_mark_eV": -0.6}, "Sb 5s": {"electrons_per_atom": 1.6, "centre_eV": -8.97, "lower_mark_eV": -10.6, "upper_mark_eV": -5.5}, "Sb 5p": {"electrons_per_atom": 3.3, "centre_eV": -2.34, "lower_mark_eV": -5.3, "upper_mark_eV": -0.6}}, "states_at_the_fermi_level_per_eV_per_atom": 0.54, "mean_states_per_eV_per_atom_in_ranges_from_the_fermi_level": {"−1.5 to 0 eV": 0.64, "−0.3 to 0 eV": 0.58, "0 to 0.3 eV": 0.62, "0 to 1.5 eV": 0.44}, "shares_at_the_fermi_level_percent": {"Sb 5p": 50, "Sn 5p": 18, "La 5d": 16, "La 4f": 6, "Sn 5s": 4, "Sb 5s": 2, "the rest": 4}, "states_at_the_fermi_level_per_eV_per_atom_of_its_element": {"La 5d": 0.34, "La 4f": 0.13, "Sn 5s": 0.092, "Sn 5p": 0.4, "Sb 5s": 0.027, "Sb 5p": 0.54}}, "structure": {"origin_choice": 2, "cell": {"a": 4.442, "c": 11.901}, "sites": [["La", "2c", 0.25, 0.25, 0.2826], ["Sn", "2a", 0.75, 0.25, 0], ["Sb", "2b", 0.75, 0.25, 0.5], ["Sb", "2c", 0.25, 0.25, 0.7801]], "relaxed_in": "r²SCAN+rVV10", "starting_structure": "a calculated one from the Alexandria database"}, "ground_state": {"method": "r²SCAN+rVV10", "program": "our DFT code", "energy_above_hull_meV_per_atom": 115, "magnetic_order": "none"}, "notes_on_the_results": {"notes": ["Part of La 5d lies far down, among the s bands, which pull its lower mark down to −8.5 eV, and can pull its centre too, which comes out at −2.58 eV, so neither is given as a value.", "Part of Sn 5p lies far down, among the s bands, which pull its lower mark down to −8.4 eV, and can pull its centre too, which comes out at −3.27 eV, so neither is given as a value.", "Within 1.5 eV of the Fermi level the density of states, per eV and atom and averaged over about 0.1 eV, is highest (0.86) at −1.15 eV. Within 1.5 eV of the Fermi level it is lowest (0.25) at +0.55 eV."]}, "run_times": {"this_property": ["Our DFT code, r²SCAN+rVV10 single point with density of states (8 atoms, 192 k-points, 1,350-point k-mesh for the density of states): 26 s on 16 vCPUs (Intel Xeon)."]}}